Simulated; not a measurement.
{"formula": "Bi6Cr2O15", "space_group": "Ccc2", "property": "spontaneous polarisation and its reversal", "method": {"name": "r²SCAN, by the Berry phase along a path from a relaxed non-polar structure, at 0 K", "program": "The DFT code, with our own scripts for that structure, the path, the branch and the barrier", "known_error": "In our tests on 22 ferroelectric phases, the polarisation at 0 K was typically 28% from the one measured at finite temperature and usually too high, by half or more in all five with barriers under 5 meV per atom. At worst it was 6.6 times the measured one in SrBi₂Ta₂O₉ and 3.5 times in Sn₂P₂S₆, or 1.9 and 2.3 times other published values, which we took up only after seeing those misses. No measurement tests the barrier or the field."}, "notes": ["The polarisation is the change from the reference, a non-polar structure halfway to the reversed crystal, on the one branch that the Berry phase follows over 8 points of a path from there to the crystal, which are interpolated and not relaxed. It is the charge that this route carries, and one that moves other atoms, or turns whole molecules, can give another size or the opposite sign.", "The reference was relaxed with its symmetry held, and is given with its own axes, origin and order of sites.", "The shifts of the crystal's sites run from the reference to the crystal, and are measured from the mean of the O atoms.", "The reference is the top of the path. Another route could be easier.", "The ideal field comes from the path's steepest slope of the energy against the polarisation, with the whole crystal turning over at once. Real crystals switch at far lower fields, by moving the walls between domains, if they don't break down first.", "Of three far references that were found, DFT was given only the one that a learned potential, PET-OMat, chose after relaxing each itself. No value here is the potential's.", "References were sought only in the crystal's primitive cell. An antipolar order that needs a larger cell wasn't tried, and could lie far lower, even below the crystal.", "Where a cation has a lone pair, as Pb, Bi and Sn can, r²SCAN can greatly overstate the polar distortion, as it did in PbTiO₃ and Sn₂P₂S₆.", "The values leave out spin–orbit coupling."], "caution": "Some of these results are doubtful; see the notes after them.", "values": {"spontaneous_polarisation_μC_per_cm2": 41.5, "switching_barrier_upper_bound_meV_per_atom": 36.2, "polar_well_depth_upper_bound_meV_per_atom": 36.2, "ideal_switching_field_upper_bound_MV_per_cm": 13.8, "its_components_along_the_axes_μC_per_cm2": {"c": -41.5}, "quanta_between_branches_μC_per_cm2": {"c": 12.9}, "shifts_along_the_polarisation_Å": {"Bi1": 0.17, "Bi2": 0.76, "Bi3": 0.17, "Cr": 0.0, "O1": 0.33, "O2": 0.01, "O3": -0.35, "O4": -0.04, "O5": -0.14, "O6": 0.06, "O7": 0.21, "O8": 0.08}, "reference_band_gap_eV": 2.42, "reference_energy_above_the_crystal_meV_per_atom": 36.2, "reference_structure": {"space_group": "Cccm", "cell": {"a": 12.506, "b": 20.146, "c": 5.677}, "sites": [["Bi", "8l", 0.1043, 0.063, 0], ["Bi", "8l", 0.1036, 0.8061, 0], ["Bi", "8l", 0.1871, 0.5687, 0], ["Cr", "8l", 0.1396, 0.3302, 0], ["O", "4a", 0, 0, 0.25], ["O", "8g", 0.2439, 0, 0.25], ["O", "8h", 0, 0.1459, 0.25], ["O", "8l", 0.066, 0.2628, 0], ["O", "8l", 0.0685, 0.397, 0], ["O", "8l", 0.1505, 0.9079, 0], ["O", "16m", 0.2168, 0.3317, 0.2377]]}}, "structure": {"cell": {"a": 12.466, "b": 19.912, "c": 5.921}, "sites": [["Bi", "8d", 0.0993, 0.2015, -0.0005], ["Bi", "8d", 0.1081, 0.0642, 0.3989], ["Bi", "8d", 0.1817, 0.4326, 1], ["Cr", "8d", 0.131, 0.3378, 0.5285], ["O", "4a", 0, 0, 0.2231], ["O", "8d", 0.0104, 0.1568, 0.2768], ["O", "8d", 0.0493, 0.275, 0.5871], ["O", "8d", 0.0679, 0.4088, 0.5349], ["O", "8d", 0.1555, 0.097, 0.0517], ["O", "8d", 0.1867, 0.3279, 0.2794], ["O", "8d", 0.2245, 0.3408, 0.7301], ["O", "8d", 0.2478, 0.4982, 0.2642]], "relaxed_in": "r²SCAN", "starting_structure": "a calculated one from the Materials Project"}, "ground_state": {"method": "r²SCAN", "program": "dft", "energy_above_hull_meV_per_atom": 0, "magnetic_order": "none"}, "notes_on_the_results": {"notes": ["Those differ slightly, which adds to the error of any difference between the runs, and can by itself fail a check.", "The path has a gap at every point that was calculated.", "The search went on to far references, which take a large shear, or a shift of over 1.2 Å for some atom or 0.56 Å as a root mean square. Their paths' values are printed only for comparison, since a real crystal may well not switch by so long a route.", "A far one, in space group P-42c, lies 199 meV per atom above the crystal. It gives no firm polarisation, since on the way to it the gap closes, or falls under 0.15 eV, in r²SCAN (whose gaps are usually too narrow). Followed across the little gap that is left, its path gives a polarisation of 10.2 μC/cm² along +c and a barrier of at most 526 meV per atom, which are too unsure to be given as values.", "The remaining notes are on the crystal's structure and ground state.", "Without spin–orbit coupling, a wide gap in r²SCAN of an oxide of Bi is typically within about 10% of the measured edge of absorption."]}, "run_times": {"this_property": ["r²SCAN relaxation, 2 runs (46 atoms): 33 s (12 k-points, 15 steps) and 44 s (16 k-points, 12 steps) on 16 vCPUs (AMD EPYC).", "r²SCAN single point, 2 runs (46 atoms, 72 k-points): 23 to 37 s each on 16 vCPUs (AMD EPYC).", "r²SCAN single point with band energies, 4 runs (46 atoms): from 22 s (12 k-points, bands at 12 k-points) to 57 s (12 k-points, bands at 34 k-points) on 16 vCPUs (AMD EPYC), summing to 2.5 min.", "r²SCAN single point with Berry-phase polarisation, 27 runs (46 atoms, 45 k-points): 19 to 52 s each on 16 vCPUs, summing to 12 min.", "The learned potential PET-OMat, screening of polarisation-switching paths (46 atoms, 3 paths): 1.7 min on 4 vCPUs (AMD EPYC).", "r²SCAN single point with Berry-phase polarisation (46 atoms, 45 k-points): 3.9 min on 16 vCPUs (AMD EPYC).", "Together these used 5.7 vCPU-hours."]}}